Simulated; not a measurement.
{"formula": "Ti2CS", "space_group": "P6_3/mmc", "property": "Seebeck coefficient against doping and temperature", "of": {"carriers": "holes"}, "method": {"name": "Boltzmann equation at a constant relaxation time, on r²SCAN's bands with spin–orbit coupling", "program": "The DFT code and BoltzTraP2 26.3.1", "known_error": "In our tests on six undoped semimetals at 300 K, it had the wrong sign in four, and missed the measured coefficients by 9 to 177 μV/K. In later tests with the DFT code on ScAs and WSi₂, whose bands overlap by over 1 eV, it had the right signs, and missed their small coefficients by up to 7 μV/K. Our only test on a doped crystal whose bands overlap by over 0.1 eV in r²SCAN was Cu₃SbSe₄, which is really a semiconductor, and there it missed measured coefficients by up to 340 μV/K."}, "notes": ["Each mass is that of one parabolic band with as many holes and the same conductivity or Seebeck coefficient. Those are of the holes alone, and count the undoped crystal's own among them.", "The values without an axis are for grains of all orientations side by side.", "While one sign of carrier conducts, the coefficient depends on how the relaxation time changes with energy, and not on its length. The second set of values has scattering in proportion to the density of states, which in doped crystals missed measurements by more, nearly always falling short, and sometimes had the wrong sign. Among undoped semimetals it had the measured sign in CoSi, NbP, NbAs, TaAs and ScAs, but on r²SCAN's bands not in Fe₂VAl.", "Doping only moves the Fermi level in the static crystal's bands, which is crude at 10²¹ per cm³. Phonon drag and polarons are left out, and whether the crystal can be so doped or so heated isn't calculated."], "caution": "Some of these results are doubtful; see the notes after them.", "values": {"net_doping_per_cm3": [1e+18, 1e+19, 1e+20, 1e+21], "seebeck_coefficient_microvolt_per_K": {"300 K": [-23, -23, -22, -6], "600 K": [-29, -29, -27, -10], "900 K": [-28, -28, -27, -12]}, "seebeck_coefficient_with_scattering_by_density_of_states_microvolt_per_K": {"300 K": [-4, -4, -3, 1], "600 K": [-3, -3, -2, 4], "900 K": [-1, -1, 0, 5]}, "seebeck_coefficient_by_axis_microvolt_per_K": {"a": {"300 K": [-21, -21, -20, -1], "600 K": [-24, -24, -22, -3], "900 K": [-21, -21, -20, -3]}, "c": {"300 K": [-29, -28, -28, -18], "600 K": [-42, -42, -41, -32], "900 K": [-49, -49, -49, -41]}}, "conductivity_over_relaxation_time_1e18_per_ohm_m_s": {"300 K": [140, 140, 140, 120], "600 K": [150, 150, 150, 140], "900 K": [170, 170, 170, 160]}, "conductivity_over_relaxation_time_by_axis_1e18_per_ohm_m_s": {"a": {"300 K": [150, 150, 150, 140], "600 K": [170, 170, 170, 160], "900 K": [190, 190, 190, 180]}, "c": {"300 K": [120, 120, 110, 95], "600 K": [120, 120, 120, 100], "900 K": [130, 130, 120, 110]}}, "undoped_seebeck_coefficient_microvolt_per_K": {"300 K": -23, "600 K": -29, "900 K": -28}, "undoped_seebeck_coefficient_with_scattering_by_density_of_states_microvolt_per_K": {"300 K": -4, "600 K": -3, "900 K": -1}, "undoped_seebeck_coefficient_by_axis_microvolt_per_K": {"a": {"300 K": -21, "600 K": -24, "900 K": -21}, "c": {"300 K": -29, "600 K": -42, "900 K": -49}}, "undoped_conductivity_over_relaxation_time_1e18_per_ohm_m_s": {"300 K": 140, "600 K": 150, "900 K": 170}, "undoped_conductivity_over_relaxation_time_by_axis_1e18_per_ohm_m_s": {"a": {"300 K": 150, "600 K": 170, "900 K": 190}, "c": {"300 K": 120, "600 K": 120, "900 K": 130}}, "undoped_carriers_of_each_sign_per_cm3": {"300 K": 9.2e+20, "600 K": 1.2e+21, "900 K": 1.5e+21}, "fermi_level_below_the_valence_band_top_eV": {"300 K": [0.6, 0.6, 0.61, 0.66], "600 K": [0.61, 0.61, 0.61, 0.66], "900 K": [0.62, 0.62, 0.62, 0.67]}, "conductivity_mass_in_electron_masses": {"300 K": [0.47, 0.47, 0.48, 0.57], "600 K": [0.53, 0.53, 0.53, 0.59], "900 K": [0.58, 0.58, 0.59, 0.63]}, "seebeck_mass_in_electron_masses": {"300 K": [1.1, 1.1, 1.1, 1.6], "600 K": [1.3, 1.3, 1.3, 1.6], "900 K": [1.4, 1.4, 1.4, 1.6]}, "overlap_of_these_bands_eV": 0.91}, "structure": {"cell": {"a": 3.203, "c": 11.222}, "sites": [["Ti", "4f", "1/3", "2/3", 0.599], ["C", "2a", 0, 0, 0], ["S", "2c", "1/3", "2/3", 0.25]], "relaxed_in": "r²SCAN", "starting_structure": "a measured one from the Crystallography Open Database"}, "ground_state": {"method": "r²SCAN", "program": "dft", "energy_above_hull_meV_per_atom": 0, "magnetic_order": "none"}, "notes_on_the_results": {"notes": ["The undoped crystal's own electrons and holes change the coefficient by 10 μV/K or more up to 10²¹ per cm³ at 300 K, up to 10²¹ at 600 K and up to 10²¹ at 900 K, and the second set's often at heavier doping and lower temperature too. Those values, of which some even have their sign reversed, hang on the overlap, and on giving electrons and holes the same relaxation time. r²SCAN can close a real gap.", "The bands have an overlap of 0.91 eV, against an overlap of 0.90 eV without spin–orbit coupling. A narrow gap or an overlap can change much with the method, and these results with it.", "Within 0.3 eV of their top, the valence bands have maxima at K (2 valleys). Valleys with a barrier of under 15 meV between them count as one.", "BoltzTraP2 interpolated the bands from 735 k-points that symmetry leaves distinct, and misses further points in and around the overlap by about 6 meV.", "If the real crystal has a gap, even HSE06 may leave it too narrow or closed, since the structure was relaxed without one, which can move the bonds that set it.", "The undoped values hang on the overlap, and the coefficient above all on the assumption that electrons and holes have the same relaxation time.", "No doping that was calculated gives the coefficient the carriers' own sign, so they have no power factor."]}, "run_times": {"this_property": ["r²SCAN+SOC single point with band energies, 4 runs (8 atoms, 676 k-points): from 13 s (bands at 57 k-points) to 23 s (bands at 224 k-points) on 16 vCPUs (AMD EPYC), summing to 79 s.", "BoltzTraP2, band interpolation and Boltzmann transport (8 atoms, 12 bands, 735 irreducible k-points): 82 s on 4 vCPUs (AMD EPYC).", "BoltzTraP2, band interpolation and search for valleys (8 atoms, 12 bands, 735 irreducible k-points): 65 s on 4 vCPUs (AMD EPYC).", "Together these used 31 vCPU-minutes."]}}